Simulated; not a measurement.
{"formula": "Hf3C2P", "space_group": "P6_3/mmc", "property": "electric field gradients and quadrupole couplings", "method": {"name": "r²SCAN", "program": "dft", "known_error": "In our tests on 74 crystals, 83 quadrupole couplings of various elements lay typically 10% from the measured ones, and within 25% four times in five, though small ones can be far off."}, "notes": ["The gradients are for atoms at rest. Vzz is the tensor's principal value of largest size. A coupling is the size of eQVzz/h, for the isotope's tabulated quadrupole moment Q (Stone, IAEA, INDC(NDS)-0833, 2021). A site's number counts its element's sites in the structure's order.", "Spin–orbit coupling is left out, which can move the gradients at and beside Hf. In our tests it moved some heavy elements' by next to nothing, and Bi's in Bi₂Se₃ by over half."], "caution": "Some of these results are doubtful; see the notes after them.", "values": {"sites": {"Hf1": {"Vzz_1e21_V_per_m2": -1.27, "asymmetry": 0.0, "Vzz_axis": "along c", "isotope": "177Hf", "quadrupole_coupling_size_MHz": 103, "highest_NQR_line_MHz": 22.2}, "Hf2": {"Vzz_1e21_V_per_m2": -0.69, "asymmetry": 0.0, "Vzz_axis": "along c", "isotope": "177Hf", "quadrupole_coupling_size_MHz": 56.5, "highest_NQR_line_MHz": 12.1}, "C": {"Vzz_1e21_V_per_m2": 0.32, "asymmetry": 0.0}, "P": {"Vzz_1e21_V_per_m2": -0.54, "asymmetry": 0.0}}}, "structure": {"cell": {"a": 3.378, "c": 17.291}, "sites": [["Hf", "2a", 0, 0, 0], ["Hf", "4f", "1/3", "2/3", 0.1477], ["C", "4f", "1/3", "2/3", 0.5786], ["P", "2b", 0, 0, 0.25]], "relaxed_in": "r²SCAN", "starting_structure": "a calculated one from the Open Quantum Materials Database"}, "ground_state": {"method": "r²SCAN", "program": "dft", "energy_above_hull_meV_per_atom": 1, "magnetic_order": "none"}, "notes_on_the_results": {"notes": ["At C and P, a coarser mesh of k-points may change the gradient by up to a quarter, or by 0.04 × 10²¹ V/m² where it is small."]}, "run_times": {"this_property": ["r²SCAN single point with electric field gradients (12 atoms, 1,444 k-points): 13 s on 16 vCPUs (AMD EPYC).", "r²SCAN single point with electric field gradients (12 atoms, 675 k-points): 20 s on 4 vCPUs (AMD EPYC).", "Together these used 4.8 vCPU-minutes."]}}